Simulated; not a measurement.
{"title": "The residual resistivity of Mo3Al (A15) with O between the sites, 6.2 for each 100 of all its sites", "composition, at.%": {"Al": 23.5, "Mo": 70.6, "O": 5.9}, "the perfect crystal": "Mo3Al (A15), Pm-3n (223)", "series": ["The residual resistivity of Mo3Al (A15) with O between the sites", "The residual resistivity of Mo3Al (A15) with defects, about 6 for each 100 of all the crystal's sites", "The residual resistivity of conductors with O between the sites, about 6 for each 100 of all the crystal's sites"], "method": "The Kubo–Greenwood formula, summed by our own script on the levels and velocities of plane-wave PAW DFT in VASP 6.6.1, in r²SCAN, PBEsol and LDA, all on structures that PBEsol relaxed at 520 eV on 2×2×2 k-points. Each method has one self-consistent run on each cell, on 8 other inequivalent k-points, at 400 eV, with a Gaussian smearing of 0.1 eV and the PBE PAW datasets O, Al and Mo. The runs have no spin, and no moments were tried. A periodic cell conducts perfectly by itself, so each one's conductivity, as a mean over directions, was summed with an added scattering rate η of 0.1 to 0.5 eV (a Lorentzian's half width), and fitted to 1/(ρ + aη) + cη. The result is the cells' mean ρ, and the extrapolation is our own. The atoms are at rest, so it leaves out phonons, as well as grain boundaries, surfaces, spin–orbit coupling and localisation beyond the cell.", "structures found by": "Three supercells of different shapes each had 48 Al and 144 Mo sites. In each, 12 O atoms were put at random, but at least 2.45 Å apart, on images of one place. That place is the lowest that the learned potential PET-MAD found for a lone one, by relaxing it from 6 holes and points between neighbours. Each cell was shaken and relaxed on PET-MAD, and PBEsol then relaxed its atoms and its cell. The disorder is frozen in, and wasn't annealed. We didn't calculate whether the crystal would hold so much, or would hold it in this form, so a real film may instead have other defects, clusters or a second phase.", "our tests": "We compared about 680 of our results with about 3 defects for each 100 sites, in PBEsol, with the dilute limit by another method and program, which they needn't match exactly. In hosts with ample carriers, about 530 defects with no spin gave a median of 0.99 times that limit, with four fifths between 0.78 and 1.22 times, and all between 0.3 and 2.5. Another 70 weak scatterers, whose limit is under 5 µΩ·cm, gave 0.8 to 2.3 times, and 34 that were run with spin 0.2 to 1.9. In semimetals and other hosts with few carriers, 46 gave 0.1 to 3.3 times. That leaves out the cases that we call unresolved and ten whose guests lay in another place, and no larger amount was compared. The functionals share these errors, so their spread is no bound on them.", "lab check": "This method narrowly passed its lab check on crystals. r²SCAN (or PBEsol, for three with moments) was off by a factor of 1.32 on average, where our limit for passing is 1.35, against the measured residual resistivities of 21 crystals with 2 to 26% of vacancies or solutes. It gave 0.6 to 1.3 times the measured value, but 3.5 times for one nitride whose perfect crystal is unstable. It put in the right order all ten pairs that differ only in amount, and whose measured values differ by over 20%. None had interstitials or exchanged atoms, and none was of NiAl, TiN, Ru, Mo, Rh or Ir.", "results": {"r²SCAN": {"the residual resistivity, in µΩ·cm": 103, "the same from each cell alone, µΩ·cm": [109, 100, 99.7], "the same from η of 0.2 to 0.6 eV, µΩ·cm": 107, "the same for the perfect crystal, which should give zero, µΩ·cm": 5.1, "states at the Fermi level, per eV and atom": 0.47, "the perfect crystal's states there": 0.4}, "PBEsol": {"the residual resistivity, in µΩ·cm": 103, "the same from each cell alone, µΩ·cm": [108, 99.8, 100], "the same from η of 0.2 to 0.6 eV, µΩ·cm": 107, "the same for the perfect crystal, which should give zero, µΩ·cm": 6.0, "states at the Fermi level, per eV and atom": 0.5, "the perfect crystal's states there": 0.4}, "LDA": {"the residual resistivity, in µΩ·cm": 103, "the same from each cell alone, µΩ·cm": [108, 99.4, 101], "the same from η of 0.2 to 0.6 eV, µΩ·cm": 107, "the same for the perfect crystal, which should give zero, µΩ·cm": 6.0, "states at the Fermi level, per eV and atom": 0.5, "the perfect crystal's states there": 0.4}}, "the methods' range, as % of their mean": 0, "the resistivity over the number of defects for each 100 of all the sites, µΩ·cm": {"r²SCAN": 16, "PBEsol": 16, "LDA": 16}, "the relaxed cells, in PBEsol": {"density, g/cm³": 8.6, "the perfect crystal's density, g/cm³": 8.84, "swelling over the perfect crystal with as many sites, % by volume (unsure by 0.5 points or more)": 4.1, "a guest's mean number of host atoms within 1.25 times its distance from the second nearest": {"Al": 1.0, "Mo": 3.4}, "the largest principal strain of any cell against the perfect crystal, at equal volumes, % (unsure by up to 2 points)": 0.9, "rms move of the atoms from their sites, Å": 0.14, "shortest and typical distance from an atom of the first element to the nearest of the second, Å": {"O–O": [2.34, 2.96], "O–Al": [1.73, 1.76], "O–Mo": [1.96, 1.99], "Al–Al": [3.81, 4.15], "Al–Mo": [2.51, 2.69], "Mo–Mo": [2.34, 2.46]}}, "the first cell": {"vectors, Å": [[0.086, -9.901, -9.914], [-0.078, -9.965, 9.978], [-14.947, 0.006, 0.123]], "atoms, Å": [["O", -7.45, -11.14, 3.25], ["O", -10.58, -13.56, 0.1], ["O", -4.92, -9.35, -3.52], ["O", -2.39, -8.72, 3.34], ["O", -8.27, -12.2, -3.95], ["O", -1.94, -11.27, -1.63], ["O", -8.91, -5.92, 0.86], ["O", -8.57, -10.17, -5.32], ["O", -1.42, -8.12, 7.08], ["O", -7.1, -8.62, 8.3], ["O", -6.84, -6.95, 1.36], ["O", -1.28, -7.27, 4.85], ["Al", -9.91, -15.15, 0.19], ["Al", -7.55, -12.68, 2.45], ["Al", -10.2, -9.81, -4.74], ["Al", -7.43, -7.42, -2.49], ["Al", -9.97, -9.88, 0.17], ["Al", -7.62, -7.6, 2.82], ["Al", -10.01, -9.93, 5.15], ["Al", -7.64, -17.12, -2.47], ["Al", -10.01, -14.89, 5.11], ["Al", -7.47, -2.5, -2.38], ["Al", -10.06, -4.83, 0.01], ["Al", -7.45, -2.53, 2.49], ["Al", -9.94, -14.9, -4.8], ["Al", -7.44, -12.35, -2.32], ["Al", -9.92, -9.91, -9.8], ["Al", -7.42, -7.42, -7.33], ["Al", -5.01, -14.93, 0.09], ["Al", -2.5, -12.48, 2.61], ["Al", -4.69, -9.93, -5.17], ["Al", -2.42, -7.42, -2.49], ["Al", -4.94, -9.93, 0.1], ["Al", -2.43, -7.27, 2.34], ["Al", -5.02, -9.98, 5.08], ["Al", -2.81, -17.27, -2.2], ["Al", -5.0, -14.91, 5.01], ["Al", -2.45, -2.55, -2.46], ["Al", -4.84, -4.92, -0.03], ["Al", -2.48, -2.47, 2.46], ["Al", -5.06, -14.81, -4.91], ["Al", -2.56, -12.63, -2.59], ["Al", -4.98, -0.04, 0.04], ["Al", -2.51, -17.38, 2.55], ["Al", -0.07, -14.93, 0.03], ["Al", -12.54, -12.43, 2.65], ["Al", -14.87, -9.9, -4.89], ["Al", -12.41, -7.39, -2.36], ["Al", -14.91, -9.91, 0.16], ["Al", -12.39, -7.43, 2.57], ["Al", -14.91, -10.04, 5.13], ["Al", -12.41, -17.38, -2.27], ["Al", -14.97, -14.9, 5.13], ["Al", -12.43, -2.47, -2.36], ["Al", -14.91, -4.96, 0.12], ["Al", -12.42, -12.35, -7.31], ["Al", -14.88, -14.83, -4.83], ["Al", -12.58, -12.39, -2.32], ["Al", -0.01, -0.02, -0.01], ["Al", -12.5, -17.38, 2.64], ["Mo", -8.78, -14.96, 2.65], ["Mo", -6.25, -14.94, 2.59], ["Mo", -10.07, -12.28, 1.53], ["Mo", -10.08, -12.43, 3.93], ["Mo", -7.49, -11.15, 0.1], ["Mo", -7.44, -13.65, 0.06], ["Mo", -8.72, -9.78, -2.25], ["Mo", -6.31, -9.9, -2.21], ["Mo", -9.95, -7.38, -3.63], ["Mo", -9.93, -7.45, -1.19], ["Mo", -7.42, -6.13, -4.9], ["Mo", -7.37, -8.57, -4.94], ["Mo", -8.87, -9.86, 2.63], ["Mo", -6.13, -9.86, 2.53], ["Mo", -10.09, -7.49, 1.39], ["Mo", -10.04, -7.46, 3.87], ["Mo", -7.26, -5.99, -0.33], ["Mo", -7.43, -8.69, 0.1], ["Mo", -8.79, -9.95, 7.64], ["Mo", -6.17, -10.18, 7.48], ["Mo", -10.07, -7.47, 6.36], ["Mo", -10.03, -17.4, -1.07], ["Mo", -7.52, -6.25, 5.03], ["Mo", -7.53, -8.72, 5.15], ["Mo", -8.7, -4.93, -2.46], ["Mo", -6.15, -4.94, -2.51], ["Mo", -10.02, -12.4, 6.39], ["Mo", -9.96, -2.43, -1.15], ["Mo", -7.55, -11.25, 5.22], ["Mo", -7.52, -13.67, 5.1], ["Mo", -8.85, -4.93, 2.68], ["Mo", -6.23, -5.05, 2.46], ["Mo", -10.0, -2.47, 1.35], ["Mo", -9.97, -12.45, -6.16], ["Mo", -7.49, -1.22, 0.1], ["Mo", -7.4, -3.63, 0.02], ["Mo", -8.77, -14.84, -2.32], ["Mo", -6.27, -14.85, -2.39], ["Mo", -10.2, -12.39, -3.57], ["Mo", -10.02, -12.2, -1.24], ["Mo", -6.91, -11.23, -5.05], ["Mo", -7.42, -13.73, -5.02], ["Mo", -8.71, -9.91, -7.32], ["Mo", -6.12, -9.89, -7.44], ["Mo", -10.01, -17.44, 1.43], ["Mo", -9.94, -7.39, -6.1], ["Mo", -7.51, -16.1, 0.19], ["Mo", -7.58, -18.59, 0.3], ["Mo", -3.76, -14.91, 2.55], ["Mo", -1.27, -14.92, 2.54], ["Mo", -5.0, -12.45, 1.33], ["Mo", -4.94, -12.47, 3.81], ["Mo", -2.54, -11.24, 0.27], ["Mo", -2.55, -13.7, 0.12], ["Mo", -3.54, -10.01, -2.26], ["Mo", -1.04, -9.73, -2.59], ["Mo", -4.91, -7.35, -3.74], ["Mo", -4.87, -7.42, -1.19], ["Mo", -2.42, -6.18, -4.96], ["Mo", -2.32, -8.64, -4.99], ["Mo", -3.77, -10.0, 2.58], ["Mo", -1.14, -10.08, 2.5], ["Mo", -4.88, -7.44, 1.28], ["Mo", -5.02, -7.45, 3.82], ["Mo", -2.43, -6.2, -0.04], ["Mo", -2.43, -8.68, -0.03], ["Mo", -3.79, -10.09, 7.56], ["Mo", -1.32, -10.09, 7.54], ["Mo", -5.1, -7.45, 6.25], ["Mo", -5.15, -17.42, -1.13], ["Mo", -2.83, -6.1, 5.04], ["Mo", -2.63, -8.74, 5.32], ["Mo", -3.66, -4.99, -2.5], ["Mo", -1.17, -4.96, -2.49], ["Mo", -5.01, -12.5, 6.26], ["Mo", -4.95, -2.5, -1.24], ["Mo", -2.52, -11.27, 5.07], ["Mo", -2.51, -13.7, 5.03], ["Mo", -3.76, -4.96, 2.52], ["Mo", -1.23, -4.91, 2.47], ["Mo", -4.96, -2.49, 1.24], ["Mo", -4.85, -12.42, -6.21], ["Mo", -2.47, -1.26, 0.0], ["Mo", -2.43, -3.72, 0.01], ["Mo", -3.8, -14.9, -2.41], ["Mo", -1.25, -14.87, -2.43], ["Mo", -4.92, -12.42, -3.65], ["Mo", -5.01, -12.43, -1.14], ["Mo", -2.36, -11.17, -4.99], ["Mo", -2.42, -13.64, -4.99], ["Mo", -3.61, -9.9, -7.5], ["Mo", -1.15, -9.9, -7.46], ["Mo", -5.01, -17.39, 1.33], ["Mo", -4.92, -7.4, -6.19], ["Mo", -2.53, -16.15, 0.11], ["Mo", -2.53, -18.66, 0.12], ["Mo", -13.74, -14.92, 2.64], ["Mo", -11.27, -14.93, 2.69], ["Mo", -0.02, -12.46, 1.26], ["Mo", -14.97, -12.44, 3.88], ["Mo", -12.5, -11.11, 0.16], ["Mo", -12.57, -13.69, 0.15], ["Mo", -13.63, -9.85, -2.38], ["Mo", -11.2, -9.88, -2.32], ["Mo", -14.87, -7.37, -3.64], ["Mo", -14.89, -7.42, -1.15], ["Mo", -12.41, -6.15, -4.86], ["Mo", -12.48, -8.61, -4.85], ["Mo", -13.69, -9.92, 2.64], ["Mo", -11.27, -9.96, 2.65], ["Mo", -14.88, -7.44, 1.31], ["Mo", -14.67, -7.45, 3.73], ["Mo", -12.44, -6.17, 0.1], ["Mo", -12.45, -8.66, 0.12], ["Mo", -13.72, -9.96, 7.61], ["Mo", -11.27, -9.96, 7.61], ["Mo", -14.68, -7.47, 6.26], ["Mo", -0.02, -17.42, -1.18], ["Mo", -12.45, -6.2, 5.09], ["Mo", -12.46, -8.7, 5.12], ["Mo", -13.66, -4.93, -2.37], ["Mo", -11.19, -4.93, -2.4], ["Mo", -14.99, -12.45, 6.4], ["Mo", -14.91, -2.49, -1.11], ["Mo", -12.47, -11.19, 5.14], ["Mo", -12.5, -13.66, 5.13], ["Mo", -13.71, -4.97, 2.6], ["Mo", -11.28, -4.9, 2.65], ["Mo", -14.95, -2.47, 1.35], ["Mo", -14.88, -12.39, -6.09], ["Mo", -12.47, -1.24, 0.11], ["Mo", -12.47, -3.69, 0.13], ["Mo", -13.72, -14.91, -2.34], ["Mo", -11.25, -14.9, -2.39], ["Mo", -14.9, -12.4, -3.64], ["Mo", -0.04, -12.42, -1.23], ["Mo", -12.45, -11.14, -4.83], ["Mo", -12.42, -13.62, -4.83], ["Mo", -13.64, -9.88, -7.35], ["Mo", -11.18, -9.88, -7.35], ["Mo", -0.03, -17.39, 1.28], ["Mo", 0.05, -7.41, -6.22], ["Mo", -12.54, -16.15, 0.17], ["Mo", -12.49, -18.63, 0.17]]}, "run_times": ["relaxations with the learned potential PET-MAD, and not DFT, 5 runs (57 to 204 atoms): 30 to 1,890 s each on 4 vCPUs (AMD EPYC, Intel Xeon).", "PBEsol relaxation, in VASP, 5 runs (192 to 204 atoms): 1,337 to 7,257 s each on 32 vCPUs (AMD EPYC, Intel Xeon).", "r²SCAN single point with optical matrix elements, in VASP, 6 runs (192 to 204 atoms): 1,493 to 2,674 s each on 32 vCPUs (AMD EPYC, Intel Xeon).", "PBEsol single point with optical matrix elements, in VASP, 6 runs (192 to 204 atoms): 823 to 2,560 s each on 32 vCPUs (AMD EPYC, Intel Xeon).", "LDA single point with optical matrix elements, in VASP, 6 runs (192 to 204 atoms): 1,009 to 2,880 s each on 32 vCPUs (AMD EPYC, Intel Xeon)."]}